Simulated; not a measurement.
{"formula": "Rb2CuAuH6", "space_group": "I4/mmm", "property": "spin–orbit splittings at the band edges", "method": {"name": "r²SCAN with spin–orbit coupling", "program": "dft", "known_error": "In our tests on 11 semiconductors with no atom heavier than tellurium, r²SCAN's split-off energies were typically 5% under the measured ones (in Carrier and Wei, arXiv:cond-mat/0403409), while its gaps are usually too narrow, and its spin splittings have had only one test against measurement (Sakano et al., arXiv:1205.3005)."}, "notes": ["The bands, and so the gap, were made self-consistent with spin–orbit coupling, with no atom moved.", "The crystal has an inversion, which with time reversal keeps every level twofold, so no band's spins are split.", "Coordinates of k are in the reciprocal axes of the conventional cell.", "The remaining notes are on the crystal's structure and ground state.", "The gap in r²SCAN is typically 20 to 30% too narrow, by our tests."], "values": {"r²SCAN_gap_without_the_coupling_eV": 1.77, "r²SCAN_gap_with_the_coupling_eV": 1.8, "valence_top_at": "near k = (0.43, 0, 0)", "conduction_bottom_at": "near k = (0.5, 0, 0.17)", "valence_spin_splitting_meV": 0, "valence_spin_splitting_coefficient_α_eV_Å": 0, "conduction_spin_splitting_meV": 0, "conduction_spin_splitting_coefficient_α_eV_Å": 0}, "structure": {"cell": {"a": 5.747, "c": 9.126}, "sites": [["Rb", "4d", 0, 0.5, 0.25], ["Cu", "2a", 0, 0, 0], ["Au", "2b", 0, 0, 0.5], ["H", "4e", 0, 0, 0.1691], ["H", "8h", 0.2959, 0.2959, 0]], "relaxed_in": "r²SCAN", "starting_structure": "a calculated one, made by putting other elements into a structure from the Materials Project or the Crystallography Open Database and relaxing it with the learned potential PET-OMat"}, "ground_state": {"method": "r²SCAN", "program": "dft", "energy_above_hull_meV_per_atom": 46, "magnetic_order": "none"}, "notes_on_the_results": {"notes": ["Without the coupling, neither edge is a threefold level that lies clear of the other bands, so no split-off energy is given."]}, "run_times": {"this_property": ["r²SCAN+SOC single point with band energies (10 atoms, 75 k-points, with a search for the band edges over many further k-points): 8 s on 16 vCPUs (AMD EPYC)."]}}